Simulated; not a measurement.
{"material": "amorphous Si₅₇Al₃₈B₅ oxide", "nominal_atomic_percent": {"Al": 13.64, "B": 1.8, "O": 64.09, "Si": 20.47}, "how_its_cells_were_made": "The learned potential PET-MAD-S 1.6 cooled 6 melts of about 103 atoms (starting temperature 4000 to 4500 K) at 110 to 120 K/ps, with its pressure corrected to DFT's, to 45% of their starting temperature, and then to 300 K in a few ps. VASP, in r²SCAN+rVV10 without spin, then relaxed each glass's atoms and volume at 0 K. Springs kept the hot anions from pairing. So fast a quench leaves more disorder than a real glass has, and the composition may really crystallise or unmix.", "cell": "Number 4 of 6. One cell's values scatter about the glass's.", "atoms_in_the_cell": {"Al": 14, "B": 2, "O": 66, "Si": 21}, "structure": {"method": "A learned potential's quench, last relaxed in r²SCAN+rVV10 by our DFT code.", "cubic_cell_side_angstrom": 11.19, "positions_angstrom": {"Al": [[8.85, 0.64, 1.97], [8.15, 3.22, 9.08], [0.04, 7.78, 8.18], [10.32, 10.34, 8.29], [9.41, 1.17, 10.32], [3.55, 4.89, 5.97], [5.12, 3.74, 0.16], [9.11, 5.77, 7.56], [2.79, 5.83, 3.55], [10.55, 3.7, 4.28], [4.06, 8.29, 10.18], [8.09, 8.25, 7.34], [4.39, 7.92, 2.17], [10.2, 2.65, 7.4]], "B": [[0.0, 6.53, 4.17], [1.66, 3.91, 7.66]], "O": [[2.86, 8.75, 2.32], [8.52, 4.49, 1.69], [0.66, 9.51, 8.75], [4.72, 0.99, 5.76], [6.36, 4.89, 0.32], [8.96, 4.01, 7.49], [3.26, 6.78, 9.88], [9.58, 10.8, 9.73], [0.69, 0.49, 2.14], [1.22, 6.94, 3.57], [2.96, 9.6, 10.13], [5.16, 2.0, 3.51], [5.28, 8.44, 8.99], [8.65, 3.66, 4.08], [5.14, 8.39, 0.52], [6.34, 10.84, 4.05], [6.7, 9.18, 6.98], [3.95, 6.29, 2.4], [7.7, 1.68, 10.23], [9.01, 0.99, 3.65], [10.2, 7.44, 4.28], [6.12, 10.77, 10.96], [10.96, 0.6, 7.4], [0.37, 9.26, 2.83], [1.45, 0.6, 9.52], [9.66, 2.24, 8.97], [8.43, 6.62, 0.23], [6.25, 4.26, 3.1], [1.59, 7.71, 7.21], [11.05, 5.27, 4.62], [9.7, 8.97, 7.4], [4.03, 3.6, 1.71], [4.76, 10.77, 7.91], [1.96, 4.65, 8.76], [3.09, 6.48, 5.32], [7.92, 8.72, 4.29], [8.37, 6.87, 6.16], [9.63, 10.37, 1.53], [1.5, 2.65, 0.96], [2.08, 4.08, 6.42], [4.29, 4.25, 9.79], [10.99, 2.83, 2.93], [7.96, 6.15, 3.68], [0.73, 9.96, 0.21], [10.28, 7.79, 9.82], [4.1, 8.57, 6.61], [8.67, 4.38, 10.23], [9.99, 2.47, 5.6], [4.68, 4.74, 7.22], [6.53, 3.47, 8.61], [7.7, 8.78, 10.52], [7.11, 9.5, 1.87], [8.14, 6.97, 8.65], [7.3, 1.17, 1.5], [4.25, 2.24, 8.06], [7.16, 1.82, 5.33], [2.39, 4.89, 0.17], [3.92, 4.29, 4.33], [10.72, 6.19, 7.66], [0.82, 2.75, 7.86], [1.84, 4.55, 2.8], [10.03, 1.69, 0.77], [2.14, 8.92, 4.9], [2.46, 0.73, 7.07], [5.3, 2.08, 11.14], [5.41, 8.41, 3.47]], "Si": [[5.85, 1.05, 4.64], [0.03, 10.27, 1.62], [8.75, 7.57, 10.15], [8.61, 7.3, 4.59], [2.69, 7.96, 6.11], [2.34, 3.94, 1.45], [6.67, 9.36, 3.44], [2.92, 5.26, 9.89], [0.22, 1.95, 1.68], [5.01, 3.65, 8.33], [4.83, 3.54, 3.22], [6.56, 1.11, 0.07], [7.96, 5.08, 0.26], [4.08, 0.85, 7.23], [8.61, 2.08, 4.69], [7.79, 4.68, 3.09], [1.7, 8.59, 3.38], [1.21, 1.08, 7.99], [6.57, 9.32, 0.34], [1.49, 10.17, 10.01], [5.22, 9.22, 7.61]]}}, "density": {"method": "The volume that VASP's r²SCAN+rVV10 gave after the learned potential's quench.", "known_error": "It was 4% from the measured density (root mean square) in 45 oxide glasses and dense films.", "g_per_cm3": 2.42}, "thermal_conductivity": {"method": "Calculated by the harmonic theory of Allen and Feldman, in r²SCAN+rVV10 without spin, by our plane-wave PAW DFT code. That relaxed the cell's atoms again at its volume, to 0.003 eV/Å, and found its force constants by perturbation theory, at 500 eV and Γ. They were interpolated to 4×4×4 wavevectors, with the long-ranged forces of the Born charges. A mode's diffusivity sums its couplings to the others by the heat flux, and we gave that sum's delta function a Gaussian's standard deviation of 1.4 meV, which is four spacings of the lower half of the modes. The modes have Bose–Einstein statistics, and the structure is frozen at every temperature. Anharmonicity, the long free paths of sound waves, any electrons' heat and a film's interfaces are left out.", "known_error": "It usually reads low, and it failed its check on films. For about 55 bulk oxide glasses at room temperature, it gave a median 0.8 of the measured value, and 0.65 to 1.1 for eight in ten. About a quarter of those were measured as diffusivities, which we multiplied by our own heat capacities. For 19 oxide and nitride films the median was 0.8 too, but that range was 0.5 to 1.6, and it predicted the changes between one laboratory's films no better than assuming none. In–Zn and In–Ga–Zn oxides read 0.45 to 0.75, and no oxide of Hf or Zr could be checked. Other temperatures are nearly unchecked, and the cold values can be much lower still, as Si₃N₄'s was at 100 K.", "at_300_k_w_per_m_k": 0.98, "along_x_y_and_z_at_300_k_w_per_m_k": [0.907, 1.08, 0.958], "by_temperature_w_per_m_k": {"100 K": 0.468, "150 K": 0.667, "200 K": 0.806, "250 K": 0.906, "300 K": 0.98, "400 K": 1.08, "500 K": 1.14, "600 K": 1.18}}, "dielectric_response": {"method": "Perturbation theory in r²SCAN+rVV10 by our DFT code, on a shifted 2×2×2 mesh, with the ions' part from the harmonic modes at Γ. One soft mode can dominate that part in a cell.", "known_error": "These weren't themselves checked against measurements. In 356 oxide cells both constants were a median 2% above those of a method in VASP, whose static constant erred by about 25% against measured oxides. That one was 1.6 to 1.8 times too high for five of nine films with much La or Zr, and only 0.4 to 0.6 of the four highest measured constants, those of Nb₂O₅, SrTa₂O₆, LaLuO₃ and a bismuth borate.", "electronic_dielectric_constant": 2.32, "static_dielectric_constant": 5.16, "mean_born_charges_e": {"Al": 2.66, "B": 2.26, "O": -1.66, "Si": 3.23}}, "run_times": ["r²SCAN+rVV10 relaxation, perturbation theory with a field and Allen–Feldman sums in our DFT code (103 atoms): 425 s on 16 vCPUs (AMD EPYC)."]}